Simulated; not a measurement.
{"material": "amorphous ZrO₂ on Si", "family": "amorphous oxides melted in DFT on cubic channels", "design": {"channel": "Si", "host": "Zr", "guest": null, "share": 0.5, "nitrogen": 0}, "what": "one periodic stack of amorphous ZrO₂ and Si(001), with two interfaces", "formula": "Zr37O90Si88", "method": "A stack is periodic, with two abrupt interfaces on Si(001), and has no native oxide, interlayer, hydrogen or fixed charge. The insulator has just enough extra anions to take the electrons of the faces' cut bonds. The insulator was first melted and quenched between the faces by the learned potential PET-MAD. It was melted again by Langevin dynamics in r²SCAN (420 eV, Γ point, steps of 3 fs, every mass set to 25 u), for 3.6 ps at 4500 K, and cooled over 8.1 ps. The channel was held as the potential had left it, and its outer three planes were freed below 1100 K. Then r²SCAN relaxed it for up to about eight steps at one k-point, with the channel's inner planes held, and lined up the two sides by the potentials at their atoms. The insulator's edges are medians over 6 cells of the glass alone, which PET-MAD quenched and r²SCAN relaxed. They are from PBE0 with 1/ε∞ of exact exchange, in one snapshot of PET-MAD's zero-point and 300 K vibrations. The channel's edges are HSE06's at r²SCAN's lattice, with the valence edge raised as spin–orbit coupling raises r²SCAN's. The code is our DFT code, but for the channel's lattice and spin–orbit shift and the glass's ε∞, which are VASP's.", "check_against_measurements": {"summary": "This method failed its check, on eight pairs whose measured values were already known, all by internal photoemission in one group. The insulator's conduction edge over the channel's valence edge was 0.46 eV off about its mean miss (root mean square), where 0.35 was asked. The same stacks gave about 0.6 without the DFT melt, and one value for every pair would give 0.22. The edge lay 0.4 eV too low on silicon, on average, with ZrO₂'s 0.9 eV too low, and 0.4 eV too high on Ge and GaAs. Barriers for holes weren't scored. The channel's gap, which the barrier for electrons subtracts, is unchecked, as are the density, the permittivity and the bonds.", "properties": {}}, "caveats": ["The channel's faces keep much of the shape that the potential gave them. In trials, about three quarters of silicon's bonds to the insulator outlasted the DFT melt, and a third of Ge's and GaAs's. A silica-rich glass may melt only in part, as half or more of a silica layer's bonds outlasted it too.", "A stack has a gap if r²SCAN gives it over 0.3 eV at its one k-point. The others are averaged in, and the mean is unsound if they are the majority.", "By our own rule, a cell is partly crystallised if its cations' strongest Bragg peak is over half a perfect crystal's. Glassy ones have 0.15 to 0.4 of it, and some lie between.", "The hybrid's gaps of these glasses can miss those of real films by about 2 eV either way. Silica's is 9.9 eV against a measured 8.9 (Afanas'ev and Stesmans, 2000)."], "against_photoemission": "In this design's mean, the insulator's conduction edge over the channel's valence edge is 0.56 eV below the median of 3 series of measurements (whose values span 1.0 eV), and the barrier for holes is 0.21 eV above the median of 3 series of measurements (whose values span 0.6 eV). Without the DFT melt, the insulator's conduction edge over the channel's valence edge is 0.84 eV below the median of 3 series of measurements (whose values span 1.0 eV), and the barrier for holes is 0.49 eV above the median of 3 series of measurements (whose values span 0.6 eV).", "this_stack": {"electron_barrier_ev": 0.945, "hole_barrier_ev": 3.385, "r2scan_gap_at_one_k_point_ev": 1.243}, "mean_of_all_stacks": {"electron_barrier_ev": 1.119, "hole_barrier_ev": 3.212, "percent_with_a_gap": 100.0}, "partly_crystallised": false, "strongest_bragg_peak_of_the_cations": 0.25, "mean_atom_of_the_channel_faces": {"bonds_to_insulator_anions": 2.0, "bonds_to_insulator_cations": 0.0, "bonds_along_the_face": 0.0, "share_with_under_four_bonds": 0.062}, "largest_force_left_ev_angstrom": 0.05, "without_the_dft_melt": {"electron_barrier_ev": null, "hole_barrier_ev": null, "why_null": "On silicon, melts by this potential put the conduction edges of Al₂O₃, AlN and ZrO₂ 0.9 to 1.7 eV below those from internal photoemission, so such melts' barriers are left null where the cations are mostly Al or mostly Zr."}, "share_of_face_bonds_that_outlasted_the_dft_melt": 0.67, "share_of_insulator_bonds_that_outlasted_it": 0.17, "oxygen_oxygen_bonds": 0, "structure_from_learned_potential": {"lattice_angstrom": [[10.88, 0.0, 0.0], [0.0, 10.88, 0.0], [0.0, 0.0, 30.504]], "sites_fractional": [["Si", 0.0264, 0.0352, 0.4435], ["Si", 0.2456, 0.2334, 0.4431], ["Si", 0.9805, 0.458, 0.4469], ["Si", 0.2632, 0.7761, 0.4479], ["Si", 0.4871, 0.9692, 0.4512], ["Si", 0.7671, 0.2615, 0.4364], ["Si", 0.5386, 0.521, 0.4498], ["Si", 0.7507, 0.7305, 0.4495], ["Si", 0.1314, 0.3729, 0.4005], ["Si", 0.3895, 0.1199, 0.4037], ["Si", 0.1269, 0.8803, 0.4015], ["Si", 0.3778, 0.6243, 0.408], ["Si", 0.6286, 0.3836, 0.3985], ["Si", 0.8823, 0.125, 0.3959], ["Si", 0.6326, 0.869, 0.405], ["Si", 0.8844, 0.6183, 0.404], ["Si", 0.0057, 0.2535, 0.3543], ["Si", 0.2551, 0.0031, 0.3572], ["Si", 0.0019, 0.7503, 0.3584], ["Si", 0.255, 0.5044, 0.3588], ["Si", 0.5026, 0.2516, 0.3574], ["Si", 0.749, 0.9967, 0.3573], ["Si", 0.5004, 0.7489, 0.3594], ["Si", 0.7557, 0.5061, 0.3558], ["Si", 0.125, 0.125, 0.3121], ["Si", 0.375, 0.375, 0.3121], ["Si", 0.125, 0.625, 0.3121], ["Si", 0.375, 0.875, 0.3121], ["Si", 0.625, 0.125, 0.3121], ["Si", 0.875, 0.375, 0.3121], ["Si", 0.625, 0.625, 0.3121], ["Si", 0.875, 0.875, 0.3121], ["Si", 0.0, 0.0, 0.2675], ["Si", 0.25, 0.25, 0.2675], ["Si", 0.0, 0.5, 0.2675], ["Si", 0.25, 0.75, 0.2675], ["Si", 0.5, 0.0, 0.2675], ["Si", 0.75, 0.25, 0.2675], ["Si", 0.5, 0.5, 0.2675], ["Si", 0.75, 0.75, 0.2675], ["Si", 0.125, 0.375, 0.2229], ["Si", 0.375, 0.125, 0.2229], ["Si", 0.125, 0.875, 0.2229], ["Si", 0.375, 0.625, 0.2229], ["Si", 0.625, 0.375, 0.2229], ["Si", 0.875, 0.125, 0.2229], ["Si", 0.625, 0.875, 0.2229], ["Si", 0.875, 0.625, 0.2229], ["Si", 0.0, 0.25, 0.1783], ["Si", 0.25, 0.0, 0.1783], ["Si", 0.0, 0.75, 0.1783], ["Si", 0.25, 0.5, 0.1783], ["Si", 0.5, 0.25, 0.1783], ["Si", 0.75, 0.0, 0.1783], ["Si", 0.5, 0.75, 0.1783], ["Si", 0.75, 0.5, 0.1783], ["Si", 0.125, 0.125, 0.1337], ["Si", 0.375, 0.375, 0.1337], ["Si", 0.125, 0.625, 0.1337], ["Si", 0.375, 0.875, 0.1337], ["Si", 0.625, 0.125, 0.1337], ["Si", 0.875, 0.375, 0.1337], ["Si", 0.625, 0.625, 0.1337], ["Si", 0.875, 0.875, 0.1337], ["Si", 0.9964, 0.998, 0.0883], ["Si", 0.251, 0.252, 0.091], ["Si", 0.995, 0.5005, 0.0905], ["Si", 0.2532, 0.7492, 0.0858], ["Si", 0.4997, 0.9978, 0.0893], ["Si", 0.7491, 0.2583, 0.0875], ["Si", 0.4964, 0.5047, 0.0853], ["Si", 0.7411, 0.7611, 0.09], ["Si", 0.122, 0.3728, 0.0482], ["Si", 0.3741, 0.1271, 0.0473], ["Si", 0.1199, 0.8712, 0.0426], ["Si", 0.3757, 0.6281, 0.0344], ["Si", 0.6265, 0.3863, 0.0397], ["Si", 0.8732, 0.1284, 0.0443], ["Si", 0.6117, 0.8717, 0.0415], ["Si", 0.8649, 0.6301, 0.0496], ["Si", 0.0265, 0.2262, 0.0021], ["Si", 0.2308, 0.0204, 0.0036], ["Si", 0.0033, 0.7233, 0.002], ["Si", 0.2142, 0.5098, 0.9986], ["Si", 0.5117, 0.2368, 0.0019], ["Si", 0.7177, 0.033, 0.0029], ["Si", 0.5006, 0.7246, 0.9747], ["Si", 0.7368, 0.5385, 0.9962], ["Zr", 0.0794, 0.2685, 0.6411], ["O", 0.6067, 0.4592, 0.8218], ["Zr", 0.3549, 0.3393, 0.7181], ["O", 0.1962, 0.0732, 0.562], ["O", 0.158, 0.6841, 0.6941], ["O", 0.6336, 0.6933, 0.6675], ["Zr", 0.2783, 0.2387, 0.5538], ["Zr", 0.4859, 0.8099, 0.7915], ["O", 0.1854, 0.5802, 0.5722], ["O", 0.6137, 0.1336, 0.987], ["O", 0.7123, 0.2065, 0.729], ["O", 0.7258, 0.3482, 0.6443], ["O", 0.6261, 0.1894, 0.8233], ["O", 0.1038, 0.9781, 0.7443], ["O", 0.1657, 0.2424, 0.8905], ["Zr", 0.4024, 0.9289, 0.9097], ["O", 0.3245, 0.4956, 0.7574], ["O", 0.6722, 0.6995, 0.5602], ["Zr", 0.646, 0.5156, 0.5438], ["O", 0.7633, 0.8194, 0.8769], ["O", 0.2512, 0.0529, 0.8147], ["Zr", 0.8201, 0.5802, 0.7531], ["O", 0.433, 0.7197, 0.7322], ["O", 0.3574, 0.2777, 0.8376], ["O", 0.4731, 0.8875, 0.6088], ["O", 0.0176, 0.5331, 0.7464], ["O", 0.0007, 0.1822, 0.79], ["Zr", 0.8331, 0.8075, 0.5622], ["O", 0.5208, 0.458, 0.4976], ["Zr", 0.3272, 0.3092, 0.9093], ["O", 0.7, 0.946, 0.5608], ["Zr", 0.652, 0.5044, 0.669], ["O", 0.8348, 0.5074, 0.9578], ["O", 0.5618, 0.4909, 0.6018], ["O", 0.974, 0.0162, 0.4919], ["Zr", 0.3646, 0.5616, 0.5905], ["O", 0.1379, 0.1332, 0.4537], ["O", 0.6406, 0.6474, 0.971], ["Zr", 0.6747, 0.124, 0.5314], ["O", 0.8478, 0.5719, 0.6852], ["O", 0.6212, 0.1337, 0.6501], ["O", 0.6496, 0.7393, 0.7875], ["Zr", 0.3039, 0.0027, 0.6179], ["Zr", 0.0374, 0.5562, 0.6793], ["O", 0.8436, 0.8073, 0.6287], ["O", 0.3999, 0.6597, 0.8232], ["O", 0.8573, 0.7703, 0.7401], ["O", 0.3925, 0.6985, 0.9346], ["O", 0.9661, 0.6654, 0.5629], ["O", 0.5319, 0.9874, 0.5031], ["O", 0.3641, 0.4761, 0.8785], ["O", 0.9412, 0.4361, 0.8739], ["O", 0.0988, 0.2918, 0.569], ["Zr", 0.466, 0.7862, 0.6703], ["O", 0.6656, 0.4859, 0.7346], ["O", 0.6859, 0.1797, 0.4701], ["O", 0.4876, 0.3932, 0.6744], ["O", 0.7771, 0.9838, 0.957], ["Zr", 0.0025, 0.0849, 0.553], ["O", 0.8398, 0.0121, 0.6961], ["O", 0.8695, 0.3576, 0.4571], ["Zr", 0.2548, 0.6686, 0.7485], ["O", 0.9215, 0.7631, 0.9597], ["Zr", 0.0379, 0.3378, 0.75], ["Zr", 0.1313, 0.7583, 0.5547], ["O", 0.6014, 0.9095, 0.6986], ["O", 0.4105, 0.1616, 0.7011], ["O", 0.5521, 0.8477, 0.9441], ["Zr", 0.6792, 0.3274, 0.7825], ["O", 0.1163, 0.591, 0.888], ["O", 0.378, 0.868, 0.4606], ["O", 0.8592, 0.3968, 0.7778], ["O", 0.2068, 0.1425, 0.6509], ["O", 0.3001, 0.9606, 0.9618], ["O", 0.9571, 0.2537, 0.6973], ["O", 0.4424, 0.2938, 0.9597], ["O", 0.0947, 0.6064, 0.9841], ["O", 0.1275, 0.3953, 0.808], ["O", 0.9839, 0.2982, 0.9586], ["O", 0.4639, 0.0161, 0.7672], ["O", 0.8168, 0.4643, 0.5492], ["Zr", 0.0262, 0.5418, 0.8306], ["O", 0.8803, 0.6445, 0.8141], ["Zr", 0.1684, 0.2182, 0.8271], ["O", 0.4103, 0.1092, 0.895], ["O", 0.0128, 0.4498, 0.6258], ["Zr", 0.1582, 0.8825, 0.816], ["Zr", 0.4325, 0.4564, 0.8145], ["O", 0.9776, 0.912, 0.8137], ["Zr", 0.8035, 0.1851, 0.6633], ["O", 0.0412, 0.4885, 0.4938], ["Zr", 0.5275, 0.2824, 0.6173], ["Zr", 0.0008, 0.462, 0.9322], ["Zr", 0.9276, 0.0324, 0.7577], ["Zr", 0.8024, 0.8232, 0.813], ["O", 0.9461, 0.1508, 0.6204], ["O", 0.2198, 0.2256, 0.7515], ["O", 0.6079, 0.2778, 0.5592], ["O", 0.4375, 0.6791, 0.5476], ["Zr", 0.2783, 0.037, 0.7356], ["O", 0.3792, 0.6394, 0.6468], ["O", 0.2899, 0.8519, 0.7705], ["O", 0.4138, 0.14, 0.59], ["O", 0.8414, 0.1656, 0.544], ["O", 0.7654, 0.9824, 0.7834], ["O", 0.258, 0.8425, 0.8736], ["O", 0.1546, 0.3969, 0.6931], ["Zr", 0.2907, 0.6516, 0.8815], ["Zr", 0.467, 0.1117, 0.8294], ["O", 0.9983, 0.9035, 0.565], ["O", 0.2986, 0.2761, 0.4909], ["Zr", 0.7528, 0.8144, 0.9388], ["O", 0.3359, 0.9326, 0.6819], ["O", 0.4833, 0.3175, 0.7658], ["Zr", 0.5759, 0.0857, 0.7153], ["O", 0.3519, 0.3694, 0.5936], ["O", 0.6458, 0.6251, 0.4663], ["O", 0.1905, 0.7528, 0.4935], ["O", 0.1313, 0.1249, 0.9874], ["O", 0.1518, 0.6882, 0.8075], ["Zr", 0.998, 0.4809, 0.5578], ["O", 0.8119, 0.7871, 0.4927], ["Zr", 0.7724, 0.8292, 0.6853], ["O", 0.4905, 0.9231, 0.8468], ["O", 0.234, 0.8449, 0.5965], ["O", 0.2182, 0.435, 0.9513], ["Zr", 0.5394, 0.8352, 0.5517]]}, "structure_after_r2scan_melt": {"lattice_angstrom": [[10.88, 0.0, 0.0], [0.0, 10.88, 0.0], [0.0, 0.0, 30.504]], "sites_fractional": [["Si", 0.0363, 0.0241, 0.4467], ["Si", 0.2385, 0.2273, 0.439], ["Si", 0.9802, 0.4737, 0.4499], ["Si", 0.2809, 0.7704, 0.4473], ["Si", 0.4775, 0.9817, 0.4503], ["Si", 0.7649, 0.2801, 0.4472], ["Si", 0.5285, 0.5062, 0.4511], ["Si", 0.7387, 0.7207, 0.4564], ["Si", 0.1205, 0.3741, 0.4018], ["Si", 0.3839, 0.1187, 0.3991], ["Si", 0.1352, 0.875, 0.4026], ["Si", 0.388, 0.6216, 0.4066], ["Si", 0.6297, 0.3823, 0.399], ["Si", 0.8795, 0.1265, 0.4066], ["Si", 0.6288, 0.87, 0.4107], ["Si", 0.8768, 0.6223, 0.4057], ["Si", 0.9977, 0.2495, 0.3571], ["Si", 0.2535, 0.9997, 0.3559], ["Si", 0.0023, 0.7518, 0.3588], ["Si", 0.2509, 0.4993, 0.3589], ["Si", 0.5047, 0.2539, 0.3561], ["Si", 0.75, 0.9984, 0.3615], ["Si", 0.5033, 0.7544, 0.3597], ["Si", 0.7549, 0.5066, 0.3566], ["Si", 0.125, 0.125, 0.3121], ["Si", 0.375, 0.375, 0.3121], ["Si", 0.125, 0.625, 0.3121], ["Si", 0.375, 0.875, 0.3121], ["Si", 0.625, 0.125, 0.3121], ["Si", 0.875, 0.375, 0.3121], ["Si", 0.625, 0.625, 0.3121], ["Si", 0.875, 0.875, 0.3121], ["Si", 0.0, 0.0, 0.2675], ["Si", 0.25, 0.25, 0.2675], ["Si", 0.0, 0.5, 0.2675], ["Si", 0.25, 0.75, 0.2675], ["Si", 0.5, 0.0, 0.2675], ["Si", 0.75, 0.25, 0.2675], ["Si", 0.5, 0.5, 0.2675], ["Si", 0.75, 0.75, 0.2675], ["Si", 0.125, 0.375, 0.2229], ["Si", 0.375, 0.125, 0.2229], ["Si", 0.125, 0.875, 0.2229], ["Si", 0.375, 0.625, 0.2229], ["Si", 0.625, 0.375, 0.2229], ["Si", 0.875, 0.125, 0.2229], ["Si", 0.625, 0.875, 0.2229], ["Si", 0.875, 0.625, 0.2229], ["Si", 0.0, 0.25, 0.1783], ["Si", 0.25, 0.0, 0.1783], ["Si", 0.0, 0.75, 0.1783], ["Si", 0.25, 0.5, 0.1783], ["Si", 0.5, 0.25, 0.1783], ["Si", 0.75, 0.0, 0.1783], ["Si", 0.5, 0.75, 0.1783], ["Si", 0.75, 0.5, 0.1783], ["Si", 0.125, 0.125, 0.1337], ["Si", 0.375, 0.375, 0.1337], ["Si", 0.125, 0.625, 0.1337], ["Si", 0.375, 0.875, 0.1337], ["Si", 0.625, 0.125, 0.1337], ["Si", 0.875, 0.375, 0.1337], ["Si", 0.625, 0.625, 0.1337], ["Si", 0.875, 0.875, 0.1337], ["Si", 0.0029, 0.9934, 0.0896], ["Si", 0.2511, 0.2546, 0.0872], ["Si", 0.9941, 0.5039, 0.0874], ["Si", 0.2605, 0.7407, 0.0879], ["Si", 0.4962, 0.0041, 0.0891], ["Si", 0.7516, 0.2501, 0.089], ["Si", 0.4994, 0.4955, 0.0857], ["Si", 0.7472, 0.7547, 0.0873], ["Si", 0.1179, 0.3766, 0.0417], ["Si", 0.378, 0.1259, 0.0432], ["Si", 0.1376, 0.8759, 0.0464], ["Si", 0.3707, 0.6115, 0.0345], ["Si", 0.6385, 0.3761, 0.0427], ["Si", 0.8744, 0.1181, 0.0444], ["Si", 0.6215, 0.8871, 0.0436], ["Si", 0.8749, 0.633, 0.0413], ["Si", 0.0159, 0.2203, 0.0024], ["Si", 0.2326, 0.0209, 1.0], ["Si", 0.0276, 0.7421, 0.0015], ["Si", 0.2092, 0.516, 0.9921], ["Si", 0.5213, 0.2357, 0.0005], ["Si", 0.7259, 0.0262, 0.9988], ["Si", 0.5041, 0.6997, 0.9793], ["Si", 0.7413, 0.5223, 0.9954], ["Zr", 0.3142, 0.3246, 0.5897], ["O", 0.9543, 0.2474, 0.9547], ["Zr", 0.2629, 0.521, 0.6863], ["O", 0.579, 0.8555, 0.5814], ["O", 0.3992, 0.1472, 0.6744], ["O", 0.8875, 0.2311, 0.6545], ["Zr", 0.4905, 0.267, 0.5049], ["Zr", 0.4899, 0.3176, 0.8948], ["O", 0.9966, 0.1945, 0.8262], ["O", 0.626, 0.1318, 0.9767], ["O", 0.6279, 0.3497, 0.6652], ["O", 0.4539, 0.9062, 0.7405], ["O", 0.6263, 0.2169, 0.8646], ["O", 0.1661, 0.5808, 0.8422], ["O", 0.3125, 0.0734, 0.82], ["Zr", 0.6381, 0.0568, 0.9009], ["O", 0.6111, 0.8996, 0.8705], ["O", 0.5081, 0.055, 0.4974], ["Zr", 0.5834, 0.542, 0.5463], ["O", 0.0836, 0.0073, 0.8863], ["O", 0.2329, 0.5497, 0.7521], ["Zr", 0.9188, 0.0246, 0.8156], ["O", 0.1048, 0.6314, 0.6687], ["O", 0.7371, 0.0716, 0.801], ["O", 0.533, 0.8293, 0.6669], ["O", 0.8345, 0.3006, 0.7621], ["O", 0.1757, 0.7957, 0.7651], ["Zr", 0.7049, 0.9915, 0.7385], ["O", 0.3323, 0.2869, 0.4753], ["Zr", 0.2796, 0.0337, 0.8914], ["O", 0.7286, 0.9927, 0.6742], ["Zr", 0.3801, 0.9625, 0.6808], ["O", 0.8027, 0.4804, 0.9495], ["O", 0.3745, 0.936, 0.6108], ["O", 0.8235, 0.9201, 0.5864], ["Zr", 0.1549, 0.6103, 0.5379], ["O", 0.8862, 0.1893, 0.5723], ["O", 0.6277, 0.6146, 0.9836], ["Zr", 0.4945, 0.0209, 0.5667], ["O", 0.2842, 0.9721, 0.9534], ["O", 0.5816, 0.6145, 0.6111], ["O", 0.4361, 0.726, 0.7927], ["Zr", 0.4944, 0.2929, 0.7082], ["Zr", 0.6784, 0.2523, 0.7978], ["O", 0.8912, 0.8494, 0.8392], ["O", 0.2501, 0.0385, 0.7314], ["O", 0.091, 0.9966, 0.7901], ["O", 0.5387, 0.8324, 0.0018], ["O", 0.9049, 0.5773, 0.8278], ["O", 0.4499, 0.6541, 0.5468], ["O", 0.3497, 0.869, 0.8563], ["O", 0.3704, 0.4049, 0.8548], ["O", 0.2193, 0.7184, 0.4926], ["Zr", 0.9476, 0.3363, 0.7078], ["O", 0.642, 0.5972, 0.7096], ["O", 0.67, 0.2465, 0.4876], ["O", 0.892, 0.9832, 0.7476], ["O", 0.7491, 0.9573, 0.9499], ["Zr", 0.0146, 0.1194, 0.6113], ["O", 0.612, 0.1637, 0.7357], ["O", 0.8731, 0.374, 0.4652], ["Zr", 0.1199, 0.8082, 0.6252], ["O", 0.9888, 0.826, 0.9588], ["Zr", 0.6937, 0.5223, 0.652], ["Zr", 0.9342, 0.6612, 0.6903], ["O", 0.4834, 0.387, 0.5559], ["O", 0.067, 0.9518, 0.5873], ["O", 0.4749, 0.7156, 0.9267], ["Zr", 0.1782, 0.1706, 0.7885], ["O", 0.1784, 0.3519, 0.8112], ["O", 0.3754, 0.8785, 0.4654], ["O", 0.9339, 0.714, 0.7538], ["O", 0.0839, 0.069, 0.6716], ["O", 0.5203, 0.3375, 0.7829], ["O", 0.3828, 0.6591, 0.6722], ["O", 0.2394, 0.4674, 0.9427], ["O", 0.116, 0.6316, 0.9829], ["O", 0.6815, 0.8086, 0.7586], ["O", 0.2025, 0.2183, 0.8922], ["O", 0.2229, 0.8671, 0.6766], ["O", 0.7237, 0.429, 0.5872], ["Zr", 0.9446, 0.3881, 0.8128], ["O", 0.8055, 0.7092, 0.9055], ["Zr", 0.7971, 0.7235, 0.805], ["O", 0.4619, 0.3075, 0.9593], ["O", 0.9824, 0.8384, 0.6732], ["Zr", 0.32, 0.8976, 0.7899], ["Zr", 0.075, 0.9445, 0.7231], ["O", 0.0111, 0.379, 0.8781], ["Zr", 0.7079, 0.8574, 0.6314], ["O", 0.0402, 0.5296, 0.4951], ["Zr", 0.7506, 0.2536, 0.6073], ["Zr", 0.1895, 0.4276, 0.8805], ["Zr", 0.095, 0.633, 0.7861], ["Zr", 0.0145, 0.1834, 0.8982], ["O", 0.1684, 0.221, 0.6153], ["O", 0.1209, 0.378, 0.6838], ["O", 0.6181, 0.1294, 0.5907], ["O", 0.2242, 0.4545, 0.5632], ["Zr", 0.3471, 0.4211, 0.7853], ["O", 0.3452, 0.3685, 0.6539], ["O", 0.4576, 0.1072, 0.903], ["O", 0.795, 0.7004, 0.646], ["O", 0.1406, 0.1298, 0.4603], ["O", 0.5928, 0.4651, 0.8973], ["O", 0.8462, 0.0672, 0.8836], ["O", 0.2523, 0.7067, 0.5938], ["Zr", 0.5057, 0.7545, 0.8635], ["Zr", 0.8821, 0.8692, 0.9106], ["O", 0.869, 0.4879, 0.6767], ["O", 0.3819, 0.1753, 0.5571], ["Zr", 0.7616, 0.5285, 0.8867], ["O", 0.3104, 0.2699, 0.7454], ["O", 0.6565, 0.6495, 0.8388], ["Zr", 0.5103, 0.71, 0.727], ["O", 0.4285, 0.4705, 0.7247], ["O", 0.6381, 0.6083, 0.4765], ["O", 0.9886, 0.9621, 0.4925], ["O", 0.1243, 0.119, 0.9876], ["O", 0.0708, 0.2051, 0.7363], ["Zr", 0.9273, 0.855, 0.5396], ["O", 0.8047, 0.7662, 0.5011], ["Zr", 0.2076, 0.2108, 0.6859], ["O", 0.7756, 0.383, 0.8382], ["O", 0.0222, 0.7155, 0.5688], ["O", 0.002, 0.4785, 0.756], ["Zr", 0.4338, 0.7385, 0.6087]]}, "structure_after_r2scan": {"lattice_angstrom": [[10.88, 0.0, 0.0], [0.0, 10.88, 0.0], [0.0, 0.0, 30.504]], "sites_fractional": [["Si", 0.0292, 0.0297, 0.4481], ["Si", 0.2335, 0.2302, 0.4393], ["Si", 0.9774, 0.4757, 0.4505], ["Si", 0.2727, 0.7745, 0.4473], ["Si", 0.4717, 0.9855, 0.4496], ["Si", 0.7595, 0.2829, 0.4479], ["Si", 0.522, 0.5088, 0.4516], ["Si", 0.7309, 0.7207, 0.4546], ["Si", 0.1188, 0.3771, 0.4021], ["Si", 0.3755, 0.1197, 0.3983], ["Si", 0.1266, 0.8788, 0.4032], ["Si", 0.3811, 0.6245, 0.4063], ["Si", 0.6276, 0.3843, 0.3996], ["Si", 0.872, 0.1292, 0.4071], ["Si", 0.6243, 0.8717, 0.4095], ["Si", 0.8729, 0.6226, 0.4059], ["Si", 0.9957, 0.2489, 0.3577], ["Si", 0.2486, 0.9964, 0.3551], ["Si", 0.9987, 0.7503, 0.3594], ["Si", 0.2515, 0.5018, 0.3591], ["Si", 0.502, 0.252, 0.3569], ["Si", 0.7498, 0.9984, 0.361], ["Si", 0.5017, 0.7507, 0.3592], ["Si", 0.7538, 0.5051, 0.3558], ["Si", 0.125, 0.125, 0.3121], ["Si", 0.375, 0.375, 0.3121], ["Si", 0.125, 0.625, 0.3121], ["Si", 0.375, 0.875, 0.3121], ["Si", 0.625, 0.125, 0.3121], ["Si", 0.875, 0.375, 0.3121], ["Si", 0.625, 0.625, 0.3121], ["Si", 0.875, 0.875, 0.3121], ["Si", 0.0, 0.0, 0.2675], ["Si", 0.25, 0.25, 0.2675], ["Si", 0.0, 0.5, 0.2675], ["Si", 0.25, 0.75, 0.2675], ["Si", 0.5, 0.0, 0.2675], ["Si", 0.75, 0.25, 0.2675], ["Si", 0.5, 0.5, 0.2675], ["Si", 0.75, 0.75, 0.2675], ["Si", 0.125, 0.375, 0.2229], ["Si", 0.375, 0.125, 0.2229], ["Si", 0.125, 0.875, 0.2229], ["Si", 0.375, 0.625, 0.2229], ["Si", 0.625, 0.375, 0.2229], ["Si", 0.875, 0.125, 0.2229], ["Si", 0.625, 0.875, 0.2229], ["Si", 0.875, 0.625, 0.2229], ["Si", 0.0, 0.25, 0.1783], ["Si", 0.25, 0.0, 0.1783], ["Si", 0.0, 0.75, 0.1783], ["Si", 0.25, 0.5, 0.1783], ["Si", 0.5, 0.25, 0.1783], ["Si", 0.75, 0.0, 0.1783], ["Si", 0.5, 0.75, 0.1783], ["Si", 0.75, 0.5, 0.1783], ["Si", 0.125, 0.125, 0.1337], ["Si", 0.375, 0.375, 0.1337], ["Si", 0.125, 0.625, 0.1337], ["Si", 0.375, 0.875, 0.1337], ["Si", 0.625, 0.125, 0.1337], ["Si", 0.875, 0.375, 0.1337], ["Si", 0.625, 0.625, 0.1337], ["Si", 0.875, 0.875, 0.1337], ["Si", 0.0008, 0.9948, 0.0893], ["Si", 0.25, 0.2536, 0.0875], ["Si", 0.9967, 0.5011, 0.088], ["Si", 0.2596, 0.7433, 0.0866], ["Si", 0.4971, 0.0018, 0.0895], ["Si", 0.7525, 0.2496, 0.0886], ["Si", 0.5006, 0.4965, 0.0851], ["Si", 0.7456, 0.754, 0.0868], ["Si", 0.1183, 0.375, 0.0418], ["Si", 0.3777, 0.1263, 0.0434], ["Si", 0.1332, 0.8742, 0.0458], ["Si", 0.3717, 0.6109, 0.0348], ["Si", 0.6381, 0.3759, 0.041], ["Si", 0.8731, 0.1177, 0.0446], ["Si", 0.6187, 0.8859, 0.0413], ["Si", 0.8746, 0.631, 0.043], ["Si", 0.0166, 0.2196, 0.0029], ["Si", 0.2327, 0.0184, 0.0006], ["Si", 0.0237, 0.7387, 0.0017], ["Si", 0.2114, 0.5155, 0.993], ["Si", 0.5235, 0.2333, 0.0004], ["Si", 0.7256, 0.0247, 0.9975], ["Si", 0.5024, 0.6987, 0.9793], ["Si", 0.7412, 0.5259, 0.995], ["Zr", 0.3097, 0.3304, 0.5915], ["O", 0.9522, 0.2464, 0.9556], ["Zr", 0.2399, 0.5239, 0.688], ["O", 0.5618, 0.8601, 0.5794], ["O", 0.3897, 0.1525, 0.6758], ["O", 0.8729, 0.2338, 0.6562], ["Zr", 0.4825, 0.2705, 0.505], ["Zr", 0.4829, 0.3229, 0.8963], ["O", 0.9934, 0.2024, 0.8264], ["O", 0.624, 0.1299, 0.9762], ["O", 0.6154, 0.3546, 0.6682], ["O", 0.4294, 0.8928, 0.74], ["O", 0.6128, 0.2187, 0.8634], ["O", 0.158, 0.5858, 0.8442], ["O", 0.3036, 0.0732, 0.8198], ["Zr", 0.6301, 0.056, 0.8987], ["O", 0.5979, 0.9014, 0.8681], ["O", 0.5009, 0.0583, 0.497], ["Zr", 0.5722, 0.5479, 0.5466], ["O", 0.0696, 0.0066, 0.8929], ["O", 0.2147, 0.5578, 0.7534], ["Zr", 0.9085, 0.0382, 0.8131], ["O", 0.0884, 0.6339, 0.6684], ["O", 0.7265, 0.0839, 0.8021], ["O", 0.5103, 0.8269, 0.6664], ["O", 0.8269, 0.304, 0.7636], ["O", 0.1591, 0.7998, 0.7654], ["Zr", 0.6968, 0.9952, 0.7403], ["O", 0.3231, 0.2933, 0.4762], ["Zr", 0.2749, 0.0343, 0.8916], ["O", 0.7064, 0.9783, 0.6759], ["Zr", 0.3701, 0.9661, 0.6808], ["O", 0.8067, 0.495, 0.9482], ["O", 0.3661, 0.9469, 0.6111], ["O", 0.8035, 0.9154, 0.586], ["Zr", 0.1475, 0.6162, 0.5389], ["O", 0.8729, 0.1952, 0.573], ["O", 0.6302, 0.6216, 0.9823], ["Zr", 0.4838, 0.0279, 0.5669], ["O", 0.2785, 0.9705, 0.953], ["O", 0.5781, 0.6309, 0.6107], ["O", 0.4164, 0.7196, 0.7959], ["Zr", 0.4844, 0.2971, 0.7108], ["Zr", 0.6671, 0.2622, 0.7992], ["O", 0.9087, 0.8661, 0.8367], ["O", 0.2395, 0.047, 0.7318], ["O", 0.0843, 0.007, 0.7903], ["O", 0.5312, 0.8341, 0.0003], ["O", 0.8989, 0.5821, 0.8293], ["O", 0.4319, 0.65, 0.5479], ["O", 0.332, 0.8689, 0.8581], ["O", 0.3656, 0.4163, 0.8559], ["O", 0.2118, 0.7213, 0.492], ["Zr", 0.9346, 0.3384, 0.7086], ["O", 0.6275, 0.6169, 0.7099], ["O", 0.6651, 0.257, 0.4891], ["O", 0.8838, 0.9997, 0.7457], ["O", 0.7526, 0.9616, 0.9485], ["Zr", 0.0054, 0.1277, 0.6108], ["O", 0.5953, 0.1659, 0.7378], ["O", 0.8688, 0.377, 0.4647], ["Zr", 0.1005, 0.8073, 0.6267], ["O", 0.9757, 0.8146, 0.959], ["Zr", 0.6813, 0.529, 0.6533], ["Zr", 0.92, 0.6634, 0.6957], ["O", 0.4776, 0.3915, 0.5576], ["O", 0.0458, 0.9565, 0.5897], ["O", 0.4681, 0.711, 0.9269], ["Zr", 0.1743, 0.1787, 0.7895], ["O", 0.1722, 0.3589, 0.8117], ["O", 0.3714, 0.8802, 0.464], ["O", 0.9144, 0.7194, 0.7589], ["O", 0.0693, 0.0801, 0.6716], ["O", 0.5134, 0.3536, 0.7809], ["O", 0.3595, 0.657, 0.6685], ["O", 0.236, 0.4643, 0.943], ["O", 0.1161, 0.6303, 0.9844], ["O", 0.6803, 0.8321, 0.7703], ["O", 0.1952, 0.2183, 0.8911], ["O", 0.2099, 0.8766, 0.6747], ["O", 0.7118, 0.4377, 0.5907], ["Zr", 0.9365, 0.3938, 0.8132], ["O", 0.8071, 0.7276, 0.8913], ["Zr", 0.7879, 0.7376, 0.8142], ["O", 0.4589, 0.305, 0.9602], ["O", 0.9727, 0.8394, 0.6781], ["Zr", 0.3034, 0.8953, 0.7907], ["Zr", 0.0653, 0.9543, 0.7229], ["O", 0.0036, 0.3837, 0.8794], ["Zr", 0.6899, 0.8504, 0.6311], ["O", 0.0389, 0.5289, 0.4951], ["Zr", 0.7375, 0.26, 0.6084], ["Zr", 0.1826, 0.4313, 0.881], ["Zr", 0.0768, 0.6396, 0.789], ["Zr", 0.0076, 0.1863, 0.8976], ["O", 0.1658, 0.2217, 0.6139], ["O", 0.1063, 0.3821, 0.6822], ["O", 0.6069, 0.1349, 0.5933], ["O", 0.2159, 0.4637, 0.5677], ["Zr", 0.3366, 0.439, 0.7871], ["O", 0.3334, 0.374, 0.6566], ["O", 0.4495, 0.1047, 0.903], ["O", 0.7882, 0.6998, 0.6495], ["O", 0.1354, 0.1325, 0.4614], ["O", 0.595, 0.4582, 0.9], ["O", 0.8388, 0.0707, 0.8814], ["O", 0.235, 0.7213, 0.5929], ["Zr", 0.4899, 0.7529, 0.8626], ["Zr", 0.8951, 0.884, 0.9075], ["O", 0.8513, 0.4891, 0.6802], ["O", 0.3769, 0.1837, 0.5565], ["Zr", 0.7562, 0.5357, 0.8865], ["O", 0.3004, 0.2879, 0.7449], ["O", 0.6384, 0.6471, 0.8416], ["Zr", 0.4762, 0.6961, 0.7244], ["O", 0.4155, 0.4974, 0.7267], ["O", 0.6311, 0.611, 0.4757], ["O", 0.98, 0.9716, 0.4939], ["O", 0.1264, 0.1222, 0.9894], ["O", 0.061, 0.2168, 0.7376], ["Zr", 0.9137, 0.8614, 0.5399], ["O", 0.7965, 0.7711, 0.4991], ["Zr", 0.2008, 0.217, 0.6861], ["O", 0.7674, 0.387, 0.8396], ["O", 0.0089, 0.7191, 0.5676], ["O", 0.9895, 0.4856, 0.7568], ["Zr", 0.4175, 0.7466, 0.6073]]}, "definitions": "The barrier for holes is the channel's valence edge less the insulator's, and that for electrons is the insulator's conduction edge less the channel's. By our own rule, the glass's valence edge passes over one filled level for every 20 anions, which in oxides usually puts it 0.2 to 0.7 eV under the highest, and with nitrogen can put it further. Its conduction edge passes over up to as many empty levels that are spread over fewer than ten atoms.", "run_times": ["r²SCAN and HSE06 on the channel's crystal in our DFT code (8 atoms): 26 s on 16 vCPUs (Intel Xeon).", "melt, quench and vibrations of the glass with PET-MAD, 6 runs (99 atoms): 888 to 1,535 s each on 4 vCPUs (AMD EPYC, Intel Xeon).", "r²SCAN relaxation of the glass in our DFT code, 6 runs (99 atoms): 70 to 394 s each on 16 vCPUs (AMD EPYC, Intel Xeon).", "levels of the glass in our DFT code, once with HSE06 and twice with dielectric-dependent PBE0, 6 runs (99 atoms): 195 to 486 s each on 16 vCPUs (AMD EPYC, Intel Xeon).", "melt and quench of the insulator on the channel with PET-MAD, 10 runs (215 atoms): 505 to 852 s each on 16 vCPUs (AMD EPYC, Intel Xeon).", "r²SCAN dynamics of the stack in our DFT code, 390 runs (215 atoms): 417 to 3,353 s each on 16 vCPUs (AMD EPYC, Intel Xeon).", "r²SCAN relaxation of the stack in our DFT code, 20 runs (215 atoms): 92 to 447 s each on 16 vCPUs (AMD EPYC, Intel Xeon)."]}